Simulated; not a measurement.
{"formula": "BaPtIn4", "space_group": "Cmcm", "property": "optical response and colour of a metal", "method": {"name": "r²SCAN", "program": "dft", "known_error": "In our tests on 21 metals, its reflectance near 633 nm missed the measured one by 4 percentage points in the median, but by 19 to 28 in copper, TiN and AuAl₂, and in an earlier test by 38 in VN."}, "notes": ["The spectrum is that of independent particles, without local fields or spin–orbit coupling. The free electrons' damping isn't calculated, but taken as 0.1 eV. The transitions between bands are smeared by 0.1 eV, and their lifetimes, which would smooth peaks and dips, are left out.", "A reflectance is a flat surface's at normal incidence, and the colour is that of its mirror reflection in daylight. They and ε are means over polarisations. The film is free-standing and has that mean ε, and the sunlight is AM1.5G. The sphere is far smaller than the wavelength, and a value for a range is a mean over photon energy.", "The lowest plasmon is taken as the first energy at which ε₁ rises through zero with an ε₂ under 2, or under 5 if that zero is sharp. The strongest peak of energy loss can lie far higher. Over 8 eV ε₁ often grazes zero, so the plasmon can be many eV wide, and another zero could have counted. Its energy hasn't been tested against measurement."], "structure": {"cell": {"a": 4.683, "b": 17.734, "c": 7.496}, "sites": [["Ba", "4c", 0, 0.3792, 0.25], ["Pt", "4c", 0, 0.7233, 0.25], ["In", "4a", 0, 0, 0], ["In", "4c", 0, 0.5725, 0.25], ["In", "8f", 0, 0.1882, 0.0513]], "relaxed_in": "r²SCAN", "starting_structure": "a calculated one from the Alexandria database"}, "values": {"unscreened_plasma_energy_of_free_electrons_eV": 4.47, "least_unscreened_plasma_energy_over_polarisations_eV": 3.4, "polarisation_of_plasmon_and_onset": "along a", "lowest_plasmon_eV": 11.11, "interband_onset_eV": null, "reflectance_percent": {"450 nm": 59, "550 nm": 65, "633 nm": 70, "650 nm": 70}, "permittivity_at_633_nm": {"ε1": -14, "ε2": 18}, "interband_ε2": {"0.5 eV": 87, "0.75 eV": 58, "1 eV": 42, "1.25 eV": 37, "1.5 eV": 30, "2 eV": 17, "3 eV": 8.7, "5 eV": 4.9}, "plasmonic_quality_−ε1/ε2_at_633_nm": 0.79, "colour_CIELAB": {"L*": 85, "a*": 0, "b*": 5, "C*": 6}, "sunlight_absorbed_by_an_opaque_piece_percent": 31, "daylight_through_a_10_nm_film_percent": 27, "width_of_hyperbolic_range_eV": 0.0, "absorption_of_a_small_sphere_in_water_um2_per_um3": {"400 to 700 nm": 20, "700 to 1350 nm": 3.7}, "mean_interband_ε2_from_800_to_2500_nm": 47}, "ground_state": {"method": "r²SCAN", "program": "dft", "energy_above_hull_meV_per_atom": 18, "magnetic_order": "none"}, "notes_on_the_results": {"notes": ["The free electrons' plasma energy is 4.47 eV (5.6 along a, 3.4 along b and 4.2 along c). The plasmon is given for light polarised along a, where the crystal conducts best. With the transitions between bands, the lowest plasmon lies at 11.11 eV, where that polarisation's ε₁ rises through zero and ε₂, with the free electrons' part, is 0.69.", "For light polarised along a, the ε₂ of the transitions between bands is already over 1 at 0.3 eV, the lowest energy that is looked at, so no onset is given. A clear window, in which it stays under 1 just above the plasmon, is looked for only where the plasmon lies under 5 eV.", "At 633 nm, depending on the polarisation, it reflects 67% along a, 73% along b and 70% along c, a contrast of 6 points.", "The absorption of a small sphere of it in water has no strong, clear peak between 0.5 and 5 eV, but rises to 103 μm² per μm³ by 5 eV. The sphere's plasmon needs ε₁ near −3.5 and a small ε₂."]}, "run_times": {"this_property": ["r²SCAN single point with independent-particle optics (12 atoms, 200 k-points, 100-point k-mesh for the optics, 188 bands, k·p interpolation between the k-points): 2.3 min on 4 vCPUs (AMD EPYC)."]}}